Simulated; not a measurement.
{"formula": "TiNi4Si2", "space_group": "P4_2/mnm", "property": "plasma frequency and Fermi velocity", "method": {"name": "r²SCAN", "program": "The DFT code and BoltzTraP2 26.3.1", "known_error": "In our tests on 28 metals, its plasma frequencies missed the measured ones by 13% in the median and were mostly too high, most of all in the magnets Fe and FeSn, at 1.7 and 2.6 times the measured."}, "notes": ["BoltzTraP2 interpolated the bands from 3572 irreducible k-points. The sums over the Fermi surface are at 300 K, without spin–orbit coupling, averaged over magnetic domains. The plasma frequency is Drude's, unscreened. All electrons are taken to have one mean free path λ, which isn't calculated. Correlations that make electrons heavier are left out.", "These are the figures of the magnetic order that is given, and can change much with that order."], "caution": "The crystal's structure or ground state is in some doubt; see the notes after the results.", "values": {"plasma_frequency_eV": 2.14, "rms_fermi_velocity_1e5_m_per_s": 1.8, "resistivity_times_mean_free_path_1e-16_ohm_m2": 21.5, "lowest_plasma_frequency_eV": 1.86, "highest_plasma_frequency_eV": 2.6, "resistivity_times_mean_free_path_along_best_axis_1e-16_ohm_m2": 15.9, "resistivity_times_mean_free_path_along_worst_axis_1e-16_ohm_m2": 26.0}, "structure": {"cell": {"a": 6.771, "c": 3.637}, "sites": [["Ti", "2a", 0, 0, 0], ["Ni", "8i", 0.1579, 0.5899, 0], ["Si", "4f", 0.2809, 0.2809, 0]], "relaxed_in": "r²SCAN", "starting_structure": "a calculated one from the Alexandria database"}, "ground_state": {"method": "r²SCAN", "program": "dft", "energy_above_hull_meV_per_atom": 109, "magnetic_order": "antiferromagnetic"}, "notes_on_the_results": {"notes": ["The plasma frequency is 1.86 eV in the ab plane and 2.60 along c, with a root mean square of 2.14. On their own k-mesh, these sums have 0.65 states per eV and atom at the Fermi level.", "The resistivity times λ is 26.0 × 10⁻¹⁶ Ω m² in the ab plane and 15.9 along c, with a harmonic mean of 21.5.", "The remaining notes are on the crystal's structure and ground state.", "DFT often gives a metal weak moments that the real one lacks, so this one's may not be real."]}, "run_times": {"this_property": ["r²SCAN single point with band energies, 35 runs (28 atoms, 256 k-points, spin-polarised): from 93 s to 5.9 min (both of those: bands at 223 k-points) on 16 vCPUs, summing to 1.7 h.", "BoltzTraP2, band interpolation and Boltzmann transport, 4 runs (28 atoms, 36 bands): from 5 s (74 irreducible k-points) to 12 s (1,308 irreducible k-points) on 4 vCPUs (AMD EPYC), summing to 29 s.", "BoltzTraP2, band interpolation and Boltzmann transport (28 atoms, 36 bands, 3,572 irreducible k-points): 49 s on 32 vCPUs (AMD EPYC).", "Together these used 28 vCPU-hours."]}}